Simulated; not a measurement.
{"formula": "Ti3Co4Cu", "space_group": "R-3m", "property": "magnetic moments under pressure", "method": {"name": "r²SCAN, from cells of slightly less and more volume with the shape and atoms relaxed, at 0 K", "program": "dft", "known_error": "In our tests of r²SCAN on three strongly magnetic metals, the net moment's fall with pressure was within 12% of the measured one in two of them, but three times too small in YFe₂, and in 29 crystals whose d ln m/d ln V was 1 or more, another meta-GGA found no magnetic order in half, and typically differed by a factor of two in the rest."}, "notes": ["The remaining notes are on the crystal's structure and ground state.", "r²SCAN puts the magnetic metals Cr, Fe and Co too low in energy beside many of their compounds, so one that has been made can seem unstable, most of all where that element is among its competing phases.", "r²SCAN can give a metal moments that are too large, or that the real one lacks, and can choose the wrong order."], "caution": "The crystal's structure or ground state is in some doubt; see the notes after the results.", "values": {"log_moment_slope_with_log_volume": 2.36, "hydrostatic_bulk_modulus_GPa": 166}, "structure": {"cell": {"a": 4.133, "c": 20.284}, "sites": [["Ti", "3a", 0, 0, 0], ["Ti", "6c", 0, 0, 0.243], ["Co", "6c", 0, 0, 0.121], ["Co", "6c", 0, 0, 0.3729], ["Cu", "3b", 0, 0, 0.5]], "relaxed_in": "r²SCAN", "starting_structure": "a calculated one from the Alexandria database"}, "ground_state": {"method": "r²SCAN", "program": "dft", "energy_above_hull_meV_per_atom": 29, "magnetic_order": "antiferromagnetic"}, "notes_on_the_results": {"notes": ["With 2% less and more volume (steps of 0.02 in ln V), and the shape and atoms relaxed, in the same magnetic order, the pressure changes by +3.48 and −3.17 GPa, which is a bulk modulus of 166 GPa. Each 1% of volume changes a by 0.32% and c by 0.35%.", "The integral of the spin density's size, which is 0.69 μB per atom, changes by −4.76% when squeezed and by +4.68% when stretched, so d ln m/d ln V is 2.36.", "The remaining notes are on the crystal's structure and ground state.", "In its magnetic order, a distortion strains the crystal by up to 2.6% and shifts atoms by up to 0.02 Å, which is averaged out in the structure that is given."]}, "run_times": {"this_property": ["r²SCAN relaxation in a fixed cell, 7 runs (16 atoms, 420 k-points, spin-polarised): from 26 s (1 step) to 3.1 min (4 steps) on 16 vCPUs, summing to 14 min."]}}